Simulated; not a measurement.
{"conductor": "TiSi (FeB type)", "space_group": "Pnma", "grain_boundary": "asymmetric 94° boundary (-1 -2 1)/(-3 -2 5)", "series": ["Asymmetric high-angle grain boundaries in TiSi (FeB type)"], "method_of_the_energies": "Plane-wave PAW DFT in our DFT code, at 0 K, without vibrations or spin–orbit coupling. The periodic cell has 284 atoms, and two boundaries about 15 Å apart, which an inversion makes alike. r²SCAN relaxed its atoms (to 0.015 eV/Å, on a coarser mesh, and without the program's test for saddles) and its third vector. The energies are single points on a mesh of 16 k-points in the whole zone, in a single layer along the normal, with a Gaussian smearing of 0.15 eV extrapolated to none, and with the search for lower electronic states on. Those in PBEsol and RPBE are on r²SCAN's structures, scaled evenly to each method's own bulk volume. The plane waves fade out smoothly around 450 eV in r²SCAN, 450 eV in PBEsol and 450 eV in RPBE. The boundary's energy is the excess over the perfect crystal, strained as each grain is, on the same k-points in the plane, so that much of their error cancels.", "method_of_the_resistance": "Landauer transmission at zero bias between two semi-infinite perfect crystals, from plane-wave PAW DFT in our DFT code, in r²SCAN, PBEsol and LAK (the meta-GGA of Lebeda, Aschebrock and Kümmel), all on one structure. The junction's potential comes from a slab of 436 atoms, with about 15 Å or more of each crystal, k-points that span 38 Å or more, a Gaussian smearing of 0.1 eV and no search for lower electronic states. Each crystal's potential comes from a bulk run of its own. The plane waves fade out smoothly around 360 eV in r²SCAN, 330 eV in PBEsol and 570 eV in LAK. The conductance per area, G, is averaged over the electrons' energies at 300 K, with the atoms at rest, and is summed over 38 inequivalent k-points in r²SCAN, on a fixed mesh of 12×6. With G₁ and G₂ the perfect crystals' ballistic conductances, the specific resistance is 1/G − (1/G₁ + 1/G₂)/2, a formula that takes the arriving electrons' directions to be randomised. 1 fΩ m² is 10⁻¹⁵ Ω m². The junction is one boundary of the periodic cell, cut midway to the next on each side, and not relaxed again. The program's second, refined self-consistent run was left out.", "structure_found_by": "Learned potentials only proposed the structures. 4 independent searches, and one more from their best, made 6,513 trials on the learned PET-MAD-XS, many with annealing, that varied the grains' slide and the boundary's number of atoms, and exchanged unlike atoms, at the crystal's own composition. The learned PET-MAD ranked the best, and another learned potential annealed the lowest again. r²SCAN relaxed 16 candidates, and this is the lowest that ended soundly, as the relaxation's mesh ranked them. No larger repeat was tried, and the search kept the boundary to a layer about 10 Å thick.", "tests": "These tests began from our usual meshes, which have a single layer of k-points along the normal. We tested one randomly drawn high-angle boundary in each of nine conductors, in r²SCAN. Grains about 1.7 times as thick changed the energy by at most 3%. Outside MoSi2, they changed the resistance by 4% in Cu and by under 2% in the rest. In six, 18 Å of each crystal in place of 11, and a finer sum over k-points, each changed the resistance by under 1%. MoSi2's changed by 7% with a longer slab and by 2% with a finer sum. Searches twice as long, from other seeds, changed the energy by at most 1.9% for eight boundaries in elemental metals and eight in compounds, but two of their resistances by 5 and 9%. For one boundary each in CoAl, RhAl, IrAl, NiSi and NiSi2, 22 Å of each crystal in place of 15 changed the resistance by at most 0.4%, though a crystal's potential had strayed by up to 0.5 eV. On 15 ordered grain boundaries in 11 conductors, 25 Å of each crystal in the slab changed the resistance by at most 0.5%. As a second code, SIESTA with TBtrans repeated 21 of our smaller general boundaries and faults in PBEsol, on the same structures and by the same formula. Of those, 9 had guests, and all were drawn at random. Our DFT code's whole resistance differed from SIESTA's by a median 0.9%, and by at most 19%.", "lab_check": "We found no usable measurement of the resistance of a boundary or fault in such a compound. On elemental metals' clean boundaries this method missed its lab check, as in earlier studies, since real polycrystals resisted up to several times as much. These energies haven't been compared with measurements.", "geometry": {"chosen": "At random, from the boundaries with unlike planes on the two sides that fit a small periodic cell, are turned by over 15° and lie over 10° from a symmetric one. It stands for a general boundary, but isn't a draw from a real film's.", "lower grain": {"plane": "(-1 -2 1)", "along_x": "[1 -1 -1]"}, "upper grain": {"plane": "(-3 -2 5)", "along_x": "[-1 -1 -1]"}, "disorientation_deg": 94, "that_smallest_equivalent_rotation's_axis_from_the_boundary's_normal_deg": 28, "largest_strain_of_either_grain_in_the_plane_percent": 0.88, "r²SCAN_lattice_constants_A": [6.506, 3.631, 4.99]}, "energy_J_m2": {"r²SCAN": 1.54, "PBEsol": 1.52, "RPBE": 1.36}, "resistance": {"r²SCAN": {"specific_resistance_fOhm_m2": 6.22, "conductance_per_fOhm_m2": 0.09636, "perfect_crystal's_ballistic_conductance_per_fOhm_m2": {"lower grain": 0.242, "upper grain": 0.239}, "percent_of_channels_reflected": {"lower grain": 60.1, "upper grain": 59.7}, "percent_that_must_reflect_for_want_of_a_channel_at_the_same_wavevector_of_this_cell": {"lower grain": 18.0, "upper grain": 17.0}, "change_in_the_resistance_on_every_other_k_point_percent": -3.7}, "PBEsol": {"specific_resistance_fOhm_m2": 5.78, "conductance_per_fOhm_m2": 0.1026, "perfect_crystal's_ballistic_conductance_per_fOhm_m2": {"lower grain": 0.251, "upper grain": 0.252}, "percent_of_channels_reflected": {"lower grain": 59.2, "upper grain": 59.3}, "percent_that_must_reflect_for_want_of_a_channel_at_the_same_wavevector_of_this_cell": {"lower grain": 16.0, "upper grain": 16.0}, "change_in_the_resistance_on_every_other_k_point_percent": -5.3}, "LAK": {"specific_resistance_fOhm_m2": 6.43, "conductance_per_fOhm_m2": 0.09356, "perfect_crystal's_ballistic_conductance_per_fOhm_m2": {"lower grain": 0.238, "upper grain": 0.232}, "percent_of_channels_reflected": {"lower grain": 60.6, "upper grain": 59.7}, "percent_that_must_reflect_for_want_of_a_channel_at_the_same_wavevector_of_this_cell": {"lower grain": 19.0, "upper grain": 17.0}, "change_in_the_resistance_on_every_other_k_point_percent": -3.4}}, "its_range_across_methods_as_percent_of_their_mean": 10.7, "resistivity_that_one_such_boundary_across_a_line_every_10_nm_would_add_uOhm_cm": {"r²SCAN": 62.2, "PBEsol": 57.8, "LAK": 64.3}, "resistance_over_that_of_a_wall_that_scatters_every_electron_at_random": {"r²SCAN": 1.5, "PBEsol": 1.5, "LAK": 1.5}, "copper_by_the_same_methods": {"of": "the mean of six asymmetric high-angle grain boundaries", "specific_resistance_fOhm_m2": {"r²SCAN": 0.185, "PBEsol": 0.184, "LAK": 0.19}, "this_one's_over_that": {"r²SCAN": 34, "PBEsol": 31, "LAK": 34}}, "another_form_of_this_boundary": {"about": "In r²SCAN, the highest form on which one of the searches ended, as the relaxation's mesh ranked them.", "energy_J_m2": 1.59, "specific_resistance_fOhm_m2": 5.98}, "the_boundary": {"about": "In r²SCAN, against the perfect crystal with as many atoms. An atom is disturbed if its dozen or so nearest neighbours lie, as a root mean square, over 0.24 Å from their places on either side, where one of the wrong element counts as missing.", "repeat's_area_A2": 144.1, "excess_volume_A3_per_A2": 0.21, "disturbed_atoms_per_nm2": 36.1, "thickness_of_their_layer_A": 7.5, "change_in_pairs_within_2.97_A_per_nm2": {"Si–Si": 0.7, "Si–Ti": -9.7, "Ti–Ti": 4.9}, "shortest_distances_A": {"Si–Si": {"here": 2.28, "in_the_bulk": 2.39}, "Si–Ti": {"here": 2.36, "in_the_bulk": 2.56}, "Ti–Ti": {"here": 2.75, "in_the_bulk": 3.19}}, "roomiest_hole's_distance_to_its_atoms_A": {"here": 2.33, "in_the_bulk": 2.04}}, "structure": {"repeat_in_the_plane_A": [[8.9674, 0.0, 0.0], [3.9133, 16.0695, 0.0]], "lower_crystal": {"fills_the_heights_below_A": 0.0, "vectors_A": [[1.9566, 8.0348, 0.0], [-8.9674, 0.0, 0.0], [-2.7713, 3.8352, 1.6457]], "atoms_A": [["Ti", -2.114, -11.716, -1.323], ["Ti", -5.224, -12.024, -1.968], ["Ti", -3.536, -8.986, -2.388], ["Ti", -3.802, -14.754, -0.904], ["Si", -4.076, -10.414, -0.312], ["Si", -3.262, -13.326, -2.979], ["Si", -1.481, -10.418, -3.457], ["Si", -5.857, -13.322, 0.165]]}, "atoms_between_A": [["Si", 7.049, 2.783, 0.136], ["Si", 8.962, 10.747, 0.187], ["Si", 2.145, 2.435, 0.277], ["Ti", 6.056, 0.145, 0.316], ["Ti", 7.988, 8.186, 0.328], ["Si", 4.061, 10.378, 0.341], ["Ti", 6.322, 5.18, 0.728], ["Ti", 8.242, 13.146, 0.758], ["Ti", 1.852, 6.737, 0.897], ["Ti", 3.777, 14.726, 0.926], ["Ti", 9.152, 3.721, 1.287], ["Si", 4.102, 1.482, 1.291], ["Ti", 11.057, 11.666, 1.362], ["Si", 6.012, 9.476, 1.37], ["Si", 8.149, 1.107, 1.444], ["Si", 10.09, 9.121, 1.515], ["Si", 6.198, 14.588, 1.804], ["Si", 4.26, 6.605, 1.814], ["Si", 8.311, 6.221, 1.956], ["Ti", 3.289, 4.048, 1.959], ["Si", 10.255, 14.195, 1.973], ["Ti", 5.207, 11.995, 1.998], ["Ti", 1.608, 0.961, 2.294], ["Ti", 3.507, 8.985, 2.459], ["Ti", 6.113, 2.581, 2.498], ["Ti", 8.032, 10.52, 2.586], ["Ti", 8.291, 15.523, 2.921], ["Si", 10.255, 5.36, 2.988], ["Ti", 6.347, 7.525, 3.01], ["Si", 3.236, 13.239, 3.014], ["Si", 7.313, 12.901, 3.139], ["Si", 5.4, 4.98, 3.144], ["Si", 8.526, 2.435, 3.387], ["Si", 3.605, 2.069, 3.523], ["Ti", 11.43, 15.811, 3.548], ["Si", 10.423, 10.36, 3.565], ["Ti", 9.408, 7.839, 3.622], ["Si", 5.514, 10.044, 3.659], ["Ti", 9.72, 12.76, 4.076], ["Ti", 7.803, 4.866, 4.109], ["Ti", 5.257, 14.304, 4.16], ["Ti", 3.3, 6.362, 4.177], ["Si", 5.573, 1.103, 4.462], ["Ti", 1.678, 3.431, 4.552], ["Si", 0.646, 0.658, 4.593], ["Si", 7.461, 9.138, 4.678], ["Ti", 3.551, 11.271, 4.79], ["Si", 2.46, 8.668, 4.958], ["Si", 7.668, 14.18, 5.08], ["Si", 5.614, 6.248, 5.207], ["Ti", 4.733, 3.686, 5.25], ["Si", 11.759, 13.807, 5.28], ["Ti", 6.695, 11.634, 5.343], ["Si", 9.891, 6.028, 5.366], ["Ti", 3.083, 0.53, 5.459], ["Ti", 7.547, 2.197, 5.712], ["Ti", 4.898, 8.624, 5.724], ["Ti", 9.432, 10.125, 6.021], ["Ti", 9.779, 15.175, 6.031], ["Ti", 7.771, 7.188, 6.246], ["Si", 4.762, 12.988, 6.336], ["Si", 1.048, 1.954, 6.419], ["Si", 8.814, 12.583, 6.523], ["Si", 2.753, 5.139, 6.588], ["Si", 6.807, 4.865, 6.633], ["Si", 5.058, 1.538, 6.683], ["Ti", 4.032, 15.475, 6.814], ["Si", 6.848, 9.556, 6.973], ["Si", 2.931, 9.865, 7.054], ["Ti", 9.207, 4.287, 7.099], ["Ti", 3.077, 2.851, 7.448], ["Ti", 6.859, 14.022, 7.529], ["Ti", 11.263, 12.41, 7.541], ["Si", 7.001, 0.642, 7.714], ["Si", 2.351, 0.364, 7.858], ["Ti", 5.028, 11.04, 7.908], ["Ti", 10.666, 7.34, 8.079], ["Ti", 6.26, 3.107, 8.134], ["Si", 9.395, 14.222, 8.261], ["Ti", 4.701, 5.674, 8.42], ["Si", 8.261, 8.411, 8.438], ["Si", 4.151, 8.272, 8.508], ["Si", 10.044, 9.967, 8.534], ["Ti", 9.158, 1.555, 8.578], ["Ti", 7.8, 11.219, 8.638], ["Si", 4.399, 13.607, 8.652], ["Ti", 4.7, 0.559, 9.157], ["Ti", 7.743, 6.025, 9.199], ["Si", 8.322, 3.633, 9.365], ["Ti", 1.822, 4.423, 9.534], ["Si", 4.27, 3.26, 9.557], ["Ti", 11.57, 15.134, 9.632], ["Si", 2.358, 1.868, 9.738], ["Si", 6.458, 13.001, 9.857], ["Si", 7.038, 1.537, 9.97], ["Ti", 3.093, 10.182, 10.051], ["Ti", 5.742, 15.429, 10.141], ["Ti", 6.179, 8.615, 10.146], ["Si", 11.461, 12.669, 10.155], ["Si", 9.526, 11.36, 10.399], ["Si", 5.457, 10.985, 10.451], ["Ti", 8.887, 13.795, 10.582], ["Si", 9.85, 6.521, 10.607], ["Si", 5.76, 6.198, 10.839], ["Ti", 9.174, 8.929, 10.859], ["Ti", 3.274, 7.364, 10.992], ["Ti", 6.282, 3.707, 11.058], ["Si", 3.792, 4.882, 11.145], ["Ti", 9.272, 2.005, 11.292], ["Si", 8.727, 4.531, 11.425], ["Si", 7.922, 15.963, 11.569], ["Ti", 4.46, 13.091, 11.716], ["Si", 3.869, 15.608, 11.85], ["Ti", 3.465, 2.414, 11.918], ["Ti", 7.488, 11.464, 11.942], ["Si", 10.942, 14.201, 11.998], ["Si", 6.806, 13.938, 12.146], ["Ti", 6.436, 0.61, 12.158], ["Si", 2.307, 9.326, 12.347], ["Ti", 7.741, 6.546, 12.538], ["Si", 7.197, 9.014, 12.549], ["Ti", 10.621, 11.762, 12.606], ["Si", 5.245, 7.67, 12.673], ["Ti", 4.7, 10.139, 12.769], ["Ti", 1.857, 4.885, 12.803], ["Si", 10.17, 7.325, 12.901], ["Si", 5.564, 2.752, 13.282], ["Ti", 5.91, 15.991, 13.372], ["Ti", 4.934, 5.248, 13.41], ["Si", 1.488, 2.434, 13.496], ["Ti", 8.928, 14.307, 13.569], ["Si", 8.494, 1.058, 13.642], ["Ti", 7.968, 3.583, 13.701], ["Si", 4.39, 0.725, 13.814], ["Si", 3.751, 12.175, 14.0], ["Ti", 9.191, 9.341, 14.18], ["Si", 8.63, 11.841, 14.212], ["Ti", 12.1, 14.658, 14.23], ["Si", 6.673, 10.499, 14.367], ["Ti", 3.296, 7.73, 14.408], ["Ti", 6.135, 12.993, 14.41], ["Si", 2.628, 10.158, 14.59]], "upper_crystal": {"fills_the_heights_above_A": 14.726, "vectors_A": [[-8.9674, 0.0, 0.0], [-3.9133, -16.0695, 0.0], [-5.7082, -6.5985, 0.8127]], "atoms_A": [["Ti", -11.185, -3.815, 15.81], ["Ti", -10.97, -6.773, 16.894], ["Ti", -14.013, -5.121, 16.667], ["Ti", -8.143, -5.468, 16.037], ["Si", -11.908, -4.713, 18.095], ["Si", -10.247, -5.875, 14.609], ["Si", -13.195, -4.191, 14.247], ["Si", -8.961, -6.397, 18.457]]}}, "run_times": ["r²SCAN relaxation of the bulk, in our DFT code (8 atoms): 14 s on one H100.", "r²SCAN relaxation of the two strained crystals, in our DFT code (8 atoms): 69 s on one H100.", "search for the boundary's low forms, on the learned potentials PET-MAD-XS and PET-MAD, 5 runs: 7,314 to 7,385 s each on 32 vCPUs (AMD EPYC).", "anneals by molecular dynamics, and relaxations with a learned potential, and not DFT, 3 runs (284 to 316 atoms): 681 to 783 s each on one shared H100.", "r²SCAN relaxation of a form of the boundary, in our DFT code, 16 runs (284 to 324 atoms): 283 to 1,358 s each on 16 vCPUs (AMD EPYC, AMD EPYC 9755, AMD EPYC 9R45, Intel Xeon, Intel Xeon 6975P-C).", "r²SCAN single points of the grains' perfect crystals, in our DFT code, 2 runs (8 atoms): 26 to 128 s each on 16 vCPUs (Intel Xeon, Intel Xeon 6975P-C).", "r²SCAN single point of the bicrystal, in our DFT code, 2 runs (284 to 324 atoms): 2,489 to 4,665 s each on 32 vCPUs (AMD EPYC, AMD EPYC 9755).", "PBEsol relaxation of the bulk, in our DFT code (8 atoms): 16 s on one H100.", "PBEsol single point of the bicrystal, in our DFT code (284 atoms): 1,016 s on 32 vCPUs (AMD EPYC).", "PBEsol single points of the grains' perfect crystals, in our DFT code (8 atoms): 114 s on 16 vCPUs (AMD EPYC 9755).", "RPBE relaxation of the bulk, in our DFT code (8 atoms): 15 s on one H100.", "RPBE single point of the bicrystal, in our DFT code (284 atoms): 1,252 s on 32 vCPUs (AMD EPYC).", "RPBE single points of the grains' perfect crystals, in our DFT code (8 atoms): 106 s on 16 vCPUs (AMD EPYC 9755).", "r²SCAN transmission in our DFT code, 2 runs (436 to 456 atoms): 244 to 273 s each on one H100.", "PBEsol transmission in our DFT code (436 atoms): 231 s on one H100.", "LAK transmission in our DFT code (436 atoms): 716 s on one H100."]}